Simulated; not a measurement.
{"formula": "BaS", "space_group": "Fm-3m", "property": "the electronic and static permittivities, Born charges and optical vibrations at Γ", "method": {"name": "the dielectric response, starting from the crystal as relaxed in PBE0", "program": "our DFT code", "run_in": "PBE0", "as_run": ["Our DFT code calculated the response to a field and the vibrations at Γ by perturbation theory in PBE0, for the relaxed crystal."], "by_quantity": ["birefringence: PBE0, of the electrons alone, at long wavelengths; in size", "refractive index: PBE0, of the electrons alone, at long wavelengths"], "in_general": "Perturbation theory gives the electronic permittivity and, except in most magnets, the Born charges. Where it can't take the ground state's functional, another stands in. Harmonic vibrations give the ions' part. Against measurements, r²SCAN's electronic permittivity was typically 5% off (HSE06's 2%), at worst 31% high or 66% low, and the top frequency 3%. Across 120 crystals, r²SCAN's static permittivity was typically 4% off below 20, and 21% above. Our DFT code gives the electrons' response and force constants. A repeat uses VASP. Our own scripts take slopes where runs give only forces or Berry phases, impose symmetry and sum rules, find the modes, and apply Gonze and Lee's formulas."}, "notes": ["Our DFT code calculated the response to a field and the vibrations at Γ by perturbation theory in PBE0, for the relaxed crystal."], "structure": {"cell": {"a": 6.408}, "sites": [["Ba", "4a", 0, 0, 0], ["S", "4b", 0.5, 0.5, 0.5]], "relaxed_in": "PBE0", "starting_structure": "a measured one from the Crystallography Open Database"}, "values": {"electronic_permittivity": 4.24, "static_permittivity": 13.2, "refractive_index": 2.059, "birefringence": 0, "lowest_optical_vibration_at_Γ_in_cm⁻¹": 144, "highest_vibration_at_Γ_without_the_longitudinal_shift_in_cm⁻¹": 144, "highest_vibration_at_Γ_with_the_longitudinal_shift_in_cm⁻¹": 254}, "notes_on_the_results": {"notes": ["Electronic permittivity ε∞, with the ions held: 4.24. Well below the gap and above the vibrations, the mean gives a refractive index of 2.059.", "Born charges in e, as means over directions: Ba +2.54, S −2.54.", "Static permittivity, with the ions free and the cell held: 13.2. The ions' part comes from the vibration at 144 cm⁻¹, whose kinetic energy is 81% S and 19% Ba.", "Optical vibrations at Γ, without the longitudinal shift, in cm⁻¹: 144* (×3). Those marked * are infrared-active. With the field that a long polar wave brings, the highest frequency in any direction is 254 cm⁻¹."]}, "run_times": {"this_calculation": ["Our DFT code, PBE0 DFPT Γ-point phonons with their ground state (2 atoms, 6×6×6 k-mesh): 72 s on 16 vCPUs (Intel Xeon).", "Our DFT code, PBE0 single point (2 atoms, 4×4×4 k-mesh): 5 s on 16 vCPUs (Intel Xeon).", "Our DFT code, PBE0 DFPT permittivity and Born charges with their ground state, 2 runs (2 atoms): 16 s (4×4×4 k-mesh) and 19 s (7×7×7 k-mesh) on 16 vCPUs (Intel Xeon).", "Together these used 30 vCPU-minutes."]}}